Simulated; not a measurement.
{"formula": "Hf4GaPN2", "space_group": "P-6m2", "property": "relaxed structure and formation energy", "method": {"name": "r²SCAN", "program": "dft", "known_error": "On compounds other than oxides and halides in our tests, it missed measured formation enthalpies by 0.06 eV per atom and volumes by 1.6% on average. Its competing phases and elements may have used any of our builds. Put on one zero, their energies agreed within 0.13 meV per atom in nine of ten, but about one magnetic run in fifty ended in another state."}, "notes": ["A learned potential took the relaxation's first steps, and DFT finished it. No distortion of lower symmetry was looked for, except any that an order of spins or orbitals brings, so the crystal may be unstable against one.", "The values with spin–orbit coupling rest on a further run, with no atom moved. All the others leave it out.", "The hull is built from a list of measured and predicted phases of these elements, in the same method. Most of those were relaxed by a learned potential and then loosely by DFT, which in a few left the potential's cell as it was.", "In our tests the cohesive energies of 22 transition metals missed by 0.4 eV per atom on average, and a compound carries its elements' errors in proportion.", "The states at the Fermi level are averaged over about 0.1 eV.", "A label such as Hf1 counts that element's sites, in the structure's order.", "Our list of phases has no other structure of this formula, so none was compared."], "values": {"formation_energy_eV_per_atom": -1.373, "energy_above_hull_meV_per_atom": 96, "cohesive_energy_eV_per_atom": 6.53, "band_gap_eV": 0.0, "states_at_fermi_level_per_eV_per_atom": 0.3, "unenhanced_sommerfeld_coefficient_mJ_per_K2_per_mol_of_atoms": 0.7, "density_g_per_cm3": 11.66, "volume_Å3_per_atom": 15.0, "magnetic_order": "none", "formation_energy_with_spin_orbit_eV_per_atom": -1.371, "band_gap_with_spin_orbit_eV": 0.0, "states_at_fermi_level_with_spin_orbit_per_eV_per_atom": 0.3, "dimensions_of_bonding": 3, "is_polar": false, "nearest_neighbours_Å": {"Hf–N": 2.25, "Hf–P": 2.59, "Hf–Ga": 2.88}, "neighbours": {"Hf1": "3 N at 2.29 Å, 3 P at 2.59 Å and 10 Hf (3 at 3.12, 6 at 3.29 and 1 at 3.52 Å) [HfN₃P₃ octahedron, angles 79 to 94°]", "Hf2": "3 N at 2.25 Å, 3 Ga at 2.88 Å and 9 Hf (3 at 3.12 and 6 at 3.29 Å)", "Ga": "6 Hf at 2.88 Å and 6 Ga at 3.29 Å", "P": "6 Hf at 2.59 Å", "N": "6 Hf (3 at 2.25 and 3 at 2.29 Å)"}, "lowest_mixture_of_other_formulas": [{"formula": "HfN", "space_group": "P6_3/mmc", "share_of_atoms": 0.5, "formation_energy_eV_per_atom": -1.918, "structure_is_from": "OQMD"}, {"formula": "HfGa", "space_group": "I4_1/amd", "share_of_atoms": 0.25, "formation_energy_eV_per_atom": -0.604, "structure_is_by_analogy": true}, {"formula": "HfP", "space_group": "P6_3/mmc", "share_of_atoms": 0.25, "formation_energy_eV_per_atom": -1.437, "structure_is_from": "the Materials Project"}], "energy_above_that_mixture_meV_per_atom": 96}, "structure": {"cell": {"a": 3.29, "c": 12.805}, "sites": [["Hf", "2g", 0, 0, 0.3625], ["Hf", "2h", "1/3", "2/3", 0.1689], ["Ga", "1a", 0, 0, 0], ["P", "1d", "1/3", "2/3", 0.5], ["N", "2i", "2/3", "1/3", 0.2631]], "relaxed_in": "r²SCAN", "before_relaxation": {"source": "a calculated one from the Open Quantum Materials Database", "space_group": "P-6m2", "cell": {"a": 3.287, "c": 12.867}, "sites": [["Hf", "2g", 0, 0, 0.3621], ["Hf", "2h", "1/3", "2/3", 0.1694], ["Ga", "1a", 0, 0, 0], ["P", "1d", "1/3", "2/3", 0.5], ["N", "2i", "2/3", "1/3", 0.2627]]}}, "notes_on_the_results": {"notes": ["Through its 3 P and 3 N, Hf1 shares a face with 1 Hf, edges with 9 Hf, and corners with 9 Hf (Hf–N/P–Hf 137 to 179°). Through its 3 N, Hf2 shares edges with 3 Hf, and corners with 9 Hf (Hf–N–Hf 94 to 179°). That count leaves out Ga.", "The formation energy is relative to hcp Hf, α-Ga, black P (measured enthalpies usually start from red P or else from white P, which lies higher) and N₂ molecules.", "The HfN in the mixture lies 39 meV per atom below a measured form, which is in space group Fm-3m (COD 1539063).", "The HfGa in the mixture lies 29 meV per atom below a measured form, which is in space group Pbcm (COD 1522450).", "No lower state came from starting with parallel spins.", "Its electrons could fill whole bands, but these overlap the next by at least 1.02 eV."]}, "run_times": {"relaxation_and_ground_state": ["The learned potential PET-MAD, first guess at the structure, which DFT may not use (8 atoms): 11 s on 4 vCPUs (AMD EPYC).", "r²SCAN single point, 5 runs (8 atoms): from 9 s (363 k-points, light settings) to 24 s (900 k-points) on 4 vCPUs (AMD EPYC), summing to 77 s.", "r²SCAN relaxation (8 atoms, 363 k-points, 5 steps): 18 s on 4 vCPUs (AMD EPYC).", "r²SCAN relaxation (8 atoms, 900 k-points, 4 steps): 15 s on 16 vCPUs (AMD EPYC).", "r²SCAN single point with band energies (8 atoms, 432 k-points, bands at 150 k-points): 27 s on 4 vCPUs (AMD EPYC).", "r²SCAN single point with density of states (8 atoms, 243 k-points, 1,944-point k-mesh for the density of states): 19 s on 4 vCPUs (AMD EPYC).", "r²SCAN+SOC single point with density of states (8 atoms, 243 k-points, 1,944-point k-mesh for the density of states): 24 s on 16 vCPUs (AMD EPYC).", "Together these used 21 vCPU-minutes."]}}